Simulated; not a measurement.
{"formula": "K2SnCl2F4", "space_group": "I4/mmm", "property": "electric field gradients and quadrupole couplings", "method": {"name": "r²SCAN", "program": "dft", "known_error": "In our tests on 74 crystals, 83 quadrupole couplings of various elements lay typically 10% from the measured ones, and within 25% four times in five, though small ones can be far off."}, "notes": ["The gradients are for atoms at rest. Vzz is the tensor's principal value of largest size. A coupling is the size of eQVzz/h, for the isotope's tabulated quadrupole moment Q (Stone, IAEA, INDC(NDS)-0833, 2021).", "Spin–orbit coupling is left out, which can move the gradients at and beside Sn. In our tests it moved some heavy elements' by next to nothing, and Bi's in Bi₂Se₃ by over half.", "The remaining notes are on the crystal's structure and ground state.", "The gap of a halide in r²SCAN is typically 25 to 35% too narrow, by our tests."], "structure": {"cell": {"a": 6.935, "c": 8.701}, "sites": [["K", "4d", 0, 0.5, 0.25], ["Sn", "2a", 0, 0, 0], ["Cl", "4e", 0, 0, 0.2789], ["F", "8i", 0.2852, 0, 0]], "relaxed_in": "r²SCAN", "starting_structure": "a calculated one, made by putting other elements into a structure from the Materials Project or the Crystallography Open Database and relaxing it with the learned potential PET-OMat"}, "values": {"sites": {"K": {"Vzz_1e21_V_per_m2": -3.02, "asymmetry": 0.0, "isotope": "39K", "quadrupole_coupling_size_MHz": 4.4, "highest_NQR_line_MHz": 2.2}, "Sn": {"Vzz_1e21_V_per_m2": 3.66, "asymmetry": 0.0}, "Cl": {"Vzz_1e21_V_per_m2": 14.1, "asymmetry": 0.0, "Vzz_axis": "along c (towards a neighbouring Sn)", "isotope": "35Cl", "quadrupole_coupling_size_MHz": 27.9, "highest_NQR_line_MHz": 13.9}, "F": {"Vzz_1e21_V_per_m2": 11.0, "asymmetry": 0.08}}}, "ground_state": {"method": "r²SCAN", "program": "dft", "energy_above_hull_meV_per_atom": 0, "magnetic_order": "none"}, "notes_on_the_results": {"notes": ["By Löwdin's projections, Cl's p orbital along the axis of Vzz holds 1.66 electrons, and the two across it 1.94 each on average. These counts move charge from anions to cations, so they compare only between sites with like neighbours, and to about 0.03 electron. In our tests such counts followed large changes of a gradient, but not always those of about 10%."]}, "run_times": {"this_property": ["r²SCAN single point with electric field gradients (9 atoms, 192 k-points): 7 s on 4 vCPUs (AMD EPYC).", "r²SCAN single point (9 atoms, 192 k-points): 7 s on 4 vCPUs (AMD EPYC).", "Together these used 56 vCPU-seconds."]}}